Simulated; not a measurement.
{"formula": "La5Sn3Br", "space_group": "P6_3/mcm", "property": "phonon-limited electrical resistivity", "method": {"name": "An attempt at harmonic phonons and their coupling to the electrons by linear response in r²SCAN, without spin–orbit coupling, and then at the Boltzmann equation, whose result our own script scales to the converged plasma energy", "program": "dft", "known_error": "In our tests it gave 0.35 to 1.6 times the measured resistivities of 37 compounds, and typically 0.85 times."}, "notes": ["The DFT code relaxed the crystal again in r²SCAN, where its volume is the same. Linear response gave its harmonic phonons and their coupling to the electrons, on a mesh that stands for a supercell 14 Å wide. The electrons' smearing of 0.4 eV, with which the phonons were calculated, can hide a weak charge-density wave. For the sums over the Fermi surface, the phonons and their coupling were interpolated onto a much denser mesh.", "The remaining notes are on the crystal's structure and ground state.", "r²SCAN can give a metal moments that are too large, or that the real one lacks, and can choose the wrong order."], "caution": "Some of these results are doubtful; see the notes after them.", "values": {"resistivity_300K_microohm_cm": null}, "structure": {"cell": {"a": 9.71, "c": 7.042}, "sites": [["La", "4d", "1/3", "2/3", 0], ["La", "6g", 0.2698, 0, 0.25], ["Sn", "6g", 0.6138, 0, 0.25], ["Br", "2b", 0, 0, 0]], "relaxed_in": "r²SCAN", "starting_structure": "a measured one from the Crystallography Open Database"}, "ground_state": {"method": "r²SCAN", "program": "dft", "energy_above_hull_meV_per_atom": 0, "magnetic_order": "ferromagnetic"}, "notes_on_the_results": {"notes": ["No value is given. The ground state has moments, which a run in PBEsol didn't keep, and this calculation is of the crystal without them.", "The run for the linear response has 2.8 times as many states at the Fermi level as the ground state's, so its coupling could be that of another state. Relaxed again, its volume is the same. The run's numbers follow all the same. They may be far off.", "By the Boltzmann equation, phonons give a perfect crystal 308 μΩ cm at 300 K, as the inverse of its mean conductivity. It is 500 in the plane of a and b, and 174 along c.", "Carriers, in r²SCAN: a plasma energy of 1.69 eV, 1.14 states per eV per atom at the Fermi level, and a root mean square speed of 0.17 × 10⁶ m/s. The plasma energy is a root mean square over directions. It is 1.24 in the plane of a and b, and 2.35 along c. The density of states is averaged over much less than 0.1 eV, and a mean over that range differs from it.", "Scattering: λ = 0.68, and λ_tr = 0.79 with each collision counted by how much it turns the current. Half of λ_tr comes from phonons under 8.7 meV. The lifetime, by Drude's formula, is 5.56 fs.", "In μΩ cm, the resistivity is 1207 λ_tr over the square of the plasma energy in eV, times 0.99 for how fully 300 K excites the phonons, and times 0.94 for the rest: the current favours the states that scatter least, and the bands change within kT of the Fermi level. With only the temperature and the phonons' excitation changed, as in Ziman's formula, it rises by 0.341% per K at 300 K, and falls to 68.1 μΩ cm at 77 K, where that formula errs high. Half of the resistivity at 77 K comes from phonons under 8.4 meV.", "The mean free path, weighted by the current, is 1.30 nm. That is so short that a real crystal's resistivity would begin to saturate, below this value. A square wire 8 nm wide along c, the best of three directions at right angles, would have 188 μΩ cm, if its walls scatter every electron diffusely. Wires in other directions may differ: in our two tests on cubic metals, they gave up to 7% more in NiAl, and about twice as much in ReO₃.", "By Drude's formula, the resistivity is scaled from the plasma energy on the Fermi surface's mesh to the converged one. The mean free path isn't scaled, and its change with the mesh isn't given. With an eighth of the points on the mesh for the Fermi surface, the resistivity comes out 2% lower, and changes by up to 3% along single directions, and the wire's differs by 3%. The density of states on the mesh for the Fermi surface is 4% below the converged one, so λ is probably about as much too low. The figure that is given for the states at the Fermi level is the converged one, and not the mesh's. The phonons' own mesh wasn't refined.", "The Fermi level lies on a narrow peak, where the density of states is 33% above its mean over about 0.2 eV either way. The smeared phonons don't feel that peak, and scattering would wash it out, so λ may be too high. Spin fluctuations are left out, and if they are strong here they would add to the resistivity."]}, "run_times": {"this_property": ["r²SCAN single point, 2 runs (18 atoms): 12 s (36 k-points) and 30 s (175 k-points) on 4 vCPUs.", "r²SCAN relaxation (18 atoms, 96 k-points, 5 steps): 18 s on 16 vCPUs (Intel Xeon).", "r²SCAN DFPT electron–phonon coupling with its ground state, Boltzmann resistivity and Eliashberg equations (18 atoms, 4×4×4 k-mesh, 2×2×2 q-mesh, 12×12×12 fine k- and q-mesh): 22 min on 60 vCPUs (AMD EPYC).", "Together these used 22 vCPU-hours."]}}